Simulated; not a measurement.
{"formula": "BaLa2MgO5", "space_group": "Immm", "property": "refractive index and optical absorption", "method": {"name": "r²SCAN by independent particles, moved to HSE06's gap, without excitons, local fields, phonons or spin–orbit coupling", "program": "dft", "known_error": "In our tests on 54 crystals with direct gaps over 1.2 eV, it missed the refractive index measured below the gap by 3% on average, while Abbe numbers were about a quarter too high, and absorption near the edge was often only half the measured."}, "notes": ["r²SCAN misplaces the f levels of La, so the transitions from or to them are unreliable.", "Coordinates of k are in the reciprocal axes of the conventional cell.", "The remaining notes are on the crystal's structure and ground state.", "The gap in r²SCAN is typically 20 to 30% too narrow, by our tests."], "values": {"refractive_index_at_long_wavelengths": 1.99, "electronic_permittivity": 3.96, "refractive_index_at_589_nm": 2.03, "refractive_index_at_589_nm_by_polarisation": {"along a": 2.03, "along b": 2.02, "along c": 2.04}, "birefringence_at_long_wavelengths": 0.02, "birefringence_at_589_nm": 0.021, "abbe_number": 35, "onset_of_direct_absorption_at_1_per_μm_eV": 4.53, "onset_above_band_gap_eV": 0.5, "onset_of_direct_absorption_at_10_per_μm_eV": 5.17, "direct_absorption_at_589_nm_per_μm": 0, "efficiency_of_an_ideal_solar_cell_0.5_μm_thick_by_direct_absorption_percent": 0.0}, "structure": {"cell": {"a": 3.89, "b": 6.054, "c": 11.904}, "sites": [["Ba", "2a", 0, 0, 0], ["La", "4j", 0.5, 0, 0.2959], ["Mg", "2c", 0.5, 0.5, 0], ["O", "2d", 0.5, 0, 0.5], ["O", "8l", 0, 0.241, 0.3584]], "relaxed_in": "r²SCAN", "starting_structure": "a calculated one, made by putting other elements into a structure from the Materials Project or the Crystallography Open Database and relaxing it with the learned potential PET-OMat"}, "ground_state": {"method": "r²SCAN", "program": "dft", "energy_above_hull_meV_per_atom": 20, "magnetic_order": "none"}, "notes_on_the_results": {"notes": ["Every transition is moved up by 0.99 eV, which makes the least direct gap 4.27 eV, as in HSE06. The band gap in HSE06 is 4.02 eV, and without phonons nothing is absorbed between the two.", "The transition across r²SCAN's least direct gap, at the zone-boundary point k = (0, 0, 1), is forbidden or nearly so: its Kane energy 2|p|²/m is under 0.01 eV. The first transition at that point whose mean Kane energy is 1 eV or more lies 2.21 eV higher.", "Some polarisation reaches 1 per μm at 4.45 eV, and at 4.73 eV all of them do, a spread of 0.28 eV. By axis, it is first reached at 4.45 eV along a, 4.48 eV along b and 4.73 eV along c.", "Up to 11 eV, the mean ε₂, smoothed, has peaks of 5.1 at 7.3 eV, 5.4 at 8.5 eV and 5.3 at 10.1 eV.", "The onsets share the error of HSE06's gap. In our tests on crystals other than halides to which it gave 4 to 6 eV, HSE06 missed 14 measured band gaps by 0.4 eV on average, nearly always too narrow, and 28 edges of absorption by as much, either way."]}, "run_times": {"this_property": ["HSE06 single point with band energies (9 atoms, 45 k-points, bands at 8 k-points): 10 s on 16 vCPUs (AMD EPYC).", "r²SCAN single point with independent-particle optics, 2 runs (9 atoms, 128 k-points): 10 s (1 k-point for the optics, 45 empty bands) and 2.5 min (59 empty bands) on 4 vCPUs (AMD EPYC).", "Together these used 13 vCPU-minutes."]}}